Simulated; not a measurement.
{"formula": "Sr2LaPtO6", "space_group": "P2_1/c", "property": "surface energy and work function", "of": {"face": "(0 1 0)", "termination": "O, with O at 0.23 Å and Sr at 1.12 Å beneath it as cut"}, "method": {"name": "r²SCAN on a slab", "program": "dft", "known_error": "In our r²SCAN tests on four faces of Fe and Ni, work functions were 0.25 to 1.0 eV too low, and Fe's mean surface energy matched measurement; other magnets' are untested."}, "notes": ["The slab was started in the crystal's magnetic order, and no other was tried at the face.", "The surface stress is rough: in our test on one face of a metal, it went from 0.8 to 1.9 N/m with the mesh and the thickness.", "The moments are sizes, for each element's outermost atoms, however deep those lie. Each is within a sphere whose radius is about 0.4 of its atom's shortest bond, so a change in that bond at the face changes the value by that alone.", "The cut breaks 12.2 Sr–O (2.64 to 2.73 Å), 4.1 La–O (2.33 Å) and 4.1 Pt–O (1.98 Å) bonds per nm², for the two new faces together.", "The slab is bare and stoichiometric. A learned potential (PET-OMat) chose its cut and starting positions, from which r²SCAN relaxed it. A reconstruction may have been missed, and no other thickness was tried.", "The values leave out spin–orbit coupling.", "The remaining notes are on the crystal's structure and ground state.", "Without a U, r²SCAN can turn an insulating oxide or halide with moments into a metal.", "The magnetic orders were compared without spin–orbit coupling, which is strong on Pt, and can change which is lowest.", "r²SCAN can give a metal moments that are too large, or that the real one lacks, and can choose the wrong order."], "structure": {"cell": {"a": 5.9, "b": 6.006, "c": 10.135, "beta": 124.49}, "sites": [["Sr", "4e", 0.2683, 0.0459, 0.7514], ["La", "2a", 0, 0, 0], ["Pt", "2d", 0.5, 0, 0.5], ["O", "4e", 0.1827, 0.0294, 0.2752], ["O", "4e", 0.2816, 0.6951, 0.0496], ["O", "4e", 0.3689, 0.2333, 0.0537]], "relaxed_in": "r²SCAN", "starting_structure": "a calculated one from the Alexandria database", "slab": {"atoms": 40, "thickness_A": 12.0, "surface_cell": {"a": 5.9, "b": 8.35, "gamma": 91.1}}}, "values": {"surface_energy_J_per_m2": 1.14, "work_function_eV": 4.81, "tensile_surface_stress_averaged_over_directions_N_per_m": 0.0, "outer_atoms_move_out_from_slab_middle_A": {"O": -0.48}, "moment_within_spheres_of_topmost_atoms_μB": {"Pt": 0.32}, "their_moment_within_spheres_in_the_crystal_μB": {"Pt": 0.35}}, "ground_state": {"method": "r²SCAN", "program": "dft", "energy_above_hull_meV_per_atom": 41, "magnetic_order": "ferromagnetic"}, "notes_on_the_results": {"notes": ["Another cut of this face gives 1.1 J/m².", "The remaining notes are on the crystal's structure and ground state.", "Spin–orbit coupling takes the ground state's density of states at the Fermi level from 0.36 to 0.50 per eV per atom.", "Spin–orbit coupling takes the ground state's largest spin moment from 0.35 to 0.21 μB."]}, "run_times": {"this_property": ["The learned potential PET-OMat, first guess at the structure, which DFT may not use (20 atoms): 10 s on 4 vCPUs (AMD EPYC).", "The learned potential PET-OMat, screening and relaxations of candidate slabs, 3 runs (at most 96 atoms): from 2.6 min (1 face) to 11 min (14 faces) on 16 vCPUs (AMD EPYC), summing to 16 min.", "r²SCAN relaxation in a fixed cell, 4 runs (40 atoms, spin-polarised, cell with vacuum): from 1.7 min (35 k-points, 6 steps) to 9.3 min (30 k-points, 15 steps) on 16 vCPUs, summing to 19 min.", "r²SCAN single point, 7 runs (spin-polarised): from 37 s (20 atoms, 770 k-points) to 6.5 min (40 atoms, 90 k-points, cell with vacuum) on 16 vCPUs, summing to 19 min.", "Together these used 15 vCPU-hours.", "These runs were for 4 cuts of its faces together."]}}